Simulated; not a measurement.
{"formula": "Na3MoO4Cl", "space_group": "P4/nmm", "property": "relaxed structure and ground state", "method": {"name": "rVV10", "program": "VASP 6.6.1", "in_general": "The crystal is relaxed with density functional theory in VASP, a plane-wave PAW code, using rVV10, a nonlocal van der Waals functional, with spin. DFT starts from a learned potential's guess (PET-MAD or PET-OMat) where that lies near the starting structure, and from the starting structure too where the guess goes far. A few collinear magnetic orders are tried wherever a moment survives, and the relaxation keeps the starting symmetry unless such an order lowers it. All this is at 0 K, for perfectly ordered crystals, without zero-point energy, spin–orbit coupling or a Hubbard U. VASP gives the energies, forces and stresses, and our own optimiser moves the atoms and the cell, with the stress corrected for the finite cutoff."}, "values": {"volume_Å3_per_atom": 16.53, "density_g_per_cm3": 2.95, "formation_energy_eV_per_atom": -2.188, "band_gap_eV": 4.14, "least_direct_gap_eV": 4.16, "magnetic_order": "none"}, "structure": {"origin_choice": 2, "cell": {"a": 7.481, "c": 5.315}, "sites": [["Na", "2c", 0.25, 0.25, 0.3567], ["Na", "4d", 0, 0, 0], ["Mo", "2b", 0.75, 0.25, 0.5], ["O", "8i", 0.25, 0.5587, 0.2964], ["Cl", "2c", 0.25, 0.25, 0.8396]], "relaxed_in": "rVV10", "starting_structure": "a measured one from the Crystallography Open Database", "before_relaxation": {"space_group": "P4/nmm", "origin_choice": 2, "cell": {"a": 7.494, "c": 5.341}, "sites": [["Na", "2c", 0.25, 0.25, 0.3642], ["Na", "4d", 0, 0, 0], ["Mo", "2b", 0.75, 0.25, 0.5], ["O", "8i", 0.25, 0.5616, 0.3025], ["Cl", "2c", 0.25, 0.25, 0.8478]]}}, "measured": ["Measured at an unlisted temperature: a = 7.494 Å and c = 5.341 Å (Han et al., Journal of Solid State Chemistry, 2016; COD 1561543). The relaxed volume is 0.8% smaller. In the measured cell, the relaxed fractional coordinates put every atom within 0.05 Å of its measured place."], "notes_on_the_results": {"notes": ["Relaxed Na₃MoO₄Cl: space group P4/nmm, 18 atoms in the primitive cell, 16.53 Å³ per atom, 2.95 g/cm³", "Neighbours: Na1 has 4 O at 2.33 Å and 2 Cl at 2.57 and 2.75 Å [NaO₄Cl₂ octahedron, angles 82 to 98°]. Na2 has 4 O at 2.48 Å and 2 Cl at 2.78 Å [NaO₄Cl₂ octahedron, angles 79 to 101°]. Mo has 4 O at 1.79 Å [MoO₄ tetrahedron]. O has 1 Mo at 1.79 Å and 3 Na (1 at 2.33 and 2 at 2.48 Å). Cl has 6 Na (1 at 2.57, 1 at 2.75 and 4 at 2.78 Å). The shortest Na–Na distance is 3.25 Å and Na–Mo 3.75 Å.", "Formation energy: −2.188 eV per atom, from bcc Na (space group Im-3m), bcc Mo (space group Im-3m), O₂ molecules and Cl₂ molecules.", "Magnetism: no moments survive from a start with parallel spins.", "Band gap (rVV10): 4.14 eV, indirect, from Z to Γ. The least direct gap is 4.16 eV, at Γ."]}, "run_times": {"this_calculation": ["VASP, rVV10 single point, 2 runs (18 atoms): 46 s (16 k-points, spin-polarised, light settings) and 49 s (72 k-points) on 32 vCPUs (AMD EPYC).", "The learned potential PET-OMat, finite-difference Hessian to precondition DFT's relaxation (18 atoms): 9 s on 4 vCPUs (AMD EPYC).", "VASP, rVV10 relaxation (18 atoms, 16 k-points, 3 steps): 94 s on 32 vCPUs (AMD EPYC).", "VASP, rVV10 single point with band energies (18 atoms, 45 k-points, bands at 61 k-points): 79 s on 32 vCPUs (Intel Xeon).", "Together these used 2.4 vCPU-hours."]}}